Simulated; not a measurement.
{"formula": "VNICl3", "space_group": "P-1", "property": "relaxed structure and formation energy", "method": {"name": "r²SCAN+U+rVV10 (U = 1 eV on V)", "program": "dft", "known_error": "On oxides and halides with a U in our tests, it missed measured formation enthalpies by 0.03 eV per atom and volumes by 2% on average. Its competing phases and elements may have used any of our builds. Put on one zero, their energies agreed within 0.13 meV per atom in nine of ten, but about one magnetic run in fifty ended in another state."}, "notes": ["The values with spin–orbit coupling rest on a further run, with no atom moved. All the others leave it out.", "The hull is built from a list of measured and predicted phases of these elements, in the same method. Most of those were relaxed by a learned potential and then loosely by DFT, which in a few left the potential's cell as it was.", "The energies of the metals with a U, and of O₂, F₂ and Cl₂, each have a shift that is fitted to measured formation enthalpies.", "A label such as Cl1 counts that element's sites, in the structure's order.", "Our list of phases has no other structure of this formula, so none was compared.", "In our tests on five chlorides and bromides, the gap in r²SCAN with a U was up to 1.5 eV too narrow."], "structure": {"cell": {"a": 5.899, "b": 7.602, "c": 8.253, "alpha": 61.32, "beta": 86.58, "gamma": 73.02}, "sites": [["V", "2i", 0.2421, 0.0322, 0.3502], ["N", "2i", 0.1937, 0.9155, 0.2416], ["I", "2i", 0.2071, 0.6922, 0.1813], ["Cl", "2i", 0.1521, 0.7695, 0.6412], ["Cl", "2i", 0.2829, 0.3297, 0.1091], ["Cl", "2i", 0.3629, 0.1565, 0.5751]], "relaxed_in": "r²SCAN+U+rVV10 (U = 1 eV on V)", "before_relaxation": {"source": "a measured one from the Crystallography Open Database", "space_group": "P-1", "cell": {"a": 5.934, "b": 7.609, "c": 8.174, "alpha": 62.8, "beta": 86.39, "gamma": 71.63}, "sites": [["V", "2i", 0.2458, 0.0265, 0.3544], ["N", "2i", 0.204, 0.903, 0.244], ["I", "2i", 0.2048, 0.6882, 0.1791], ["Cl", "2i", 0.1535, 0.7745, 0.6444], ["Cl", "2i", 0.2805, 0.3111, 0.1099], ["Cl", "2i", 0.3564, 0.1641, 0.5706]]}}, "values": {"formation_energy_eV_per_atom": -0.631, "energy_above_hull_meV_per_atom": 368, "band_gap_eV": 1.49, "gap_is_direct": false, "least_direct_gap_eV": 1.51, "density_g_per_cm3": 3.2, "volume_Å3_per_atom": 25.76, "magnetic_order": "none", "formation_energy_with_spin_orbit_eV_per_atom": -0.631, "band_gap_with_spin_orbit_eV": 1.4, "least_direct_gap_with_spin_orbit_eV": 1.44, "dimensions_of_bonding": 1, "is_polar": false, "nearest_neighbours_Å": {"V–N": 1.62, "N–I": 1.97, "V–Cl": 2.25}, "neighbours": {"V": "1 N at 1.62 Å and 5 Cl at 2.25 to 2.66 Å [VNCl₅ octahedron, uneven bonds, angles 80 to 102°]", "N": "1 V at 1.62 Å and 1 I at 1.97 Å (V–N–I 161°)", "I": "1 N at 1.97 Å", "Cl1": "2 V at 2.39 and 2.43 Å (98° apart)", "Cl2": "1 V at 2.25 Å", "Cl3": "2 V at 2.29 and 2.66 Å (100° apart)"}, "shortest_distances_of_other_pairs_Å": {"V–V": 3.65}, "lowest_mixture_of_other_formulas": [{"formula": "VCl3", "space_group": "P-1", "share_of_atoms": 0.667, "formation_energy_eV_per_atom": -1.498, "structure_is_from": "the Materials Project"}, {"formula": "I2", "share_of_atoms": 0.167}, {"formula": "N2", "share_of_atoms": 0.167}], "energy_above_that_mixture_meV_per_atom": 368}, "measured": ["Measured at an unlisted temperature: a = 5.934 Å, b = 7.609 Å, c = 8.174 Å, α = 62.80°, β = 86.39° and γ = 71.63° (Beindorf et al., Zeitschrift für Naturforschung B 35, 153, 1980; COD 7221105). The relaxed volume is 0.3% smaller. In the measured cell, the relaxed fractional coordinates put every atom within 0.15 Å of its measured place."], "notes_on_the_results": {"notes": ["DFT reaches this structure both by itself and after a learned potential has taken the relaxation's first steps. No distortion of lower symmetry was looked for, except any that an order of spins or orbitals brings, so the crystal may be unstable against one.", "Through its 1 N and 5 Cl, V shares edges with 2 V. That count leaves out I.", "The strongest bonds, judged by their lengths, form chains, and the shortest contact between those is I–Cl at 3.00 Å.", "The formation energy is relative to V's fitted energy, N₂ molecules, solid I₂ and Cl₂'s fitted energy.", "No moments survive from a start with parallel spins.", "Occupations of the d shells' natural orbitals, out of 1 for each spin, with U = 1 eV on V: V, 0.45, 0.44, 0.35, 0.33, 0.17 in both spins.", "The band gap is indirect, from a point near k = (0.13, 0.55, 0.25) to Γ. The least direct gap lies at a point near k = (0.22, 0.55, 0.14). Here k is in the reciprocal axes of the conventional cell."]}, "run_times": {"relaxation_and_ground_state": ["r²SCAN+U+rVV10 single point, 2 runs (12 atoms, 36 k-points, spin-polarised): 10 to 28 s each on 16 vCPUs.", "r²SCAN+U+rVV10 single point (12 atoms, 24 k-points): 16 s on 4 vCPUs (Intel Xeon).", "r²SCAN+U+rVV10 relaxation, 5 runs (12 atoms): from 6 s (36 k-points, 2 steps) to 28 s (144 k-points, 2 steps) on 16 vCPUs, summing to 71 s.", "r²SCAN+U+rVV10 single point with band energies, 3 runs (12 atoms, 144 k-points): from 8 s (bands at 30 k-points) to 21 s (bands at 145 k-points) on 16 vCPUs, summing to 41 s.", "r²SCAN+U+rVV10+SOC single point with band energies (12 atoms, 24 k-points, bands at 16 k-points): 13 s on 16 vCPUs (AMD EPYC).", "Together these used 45 vCPU-minutes."]}}